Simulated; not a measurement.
{"what": "Decomposition of AlCpCl2 in the gas", "formula": "AlC5H5Cl2", "abbreviations": {"Cp": "cyclopentadienyl, C5H5"}, "about": "The first step by which one uncharged molecule falls into two, in the gas, which competes with atomic layer deposition. Routes of several steps, chains of radicals, reactions between molecules and those on surfaces weren't searched, and any of them can be far faster. The molecule is a precursor, a co-reactant or a possible by-product of a cycle that deposits a conductor, and may never have been made. Formulas show which atoms are joined, and no multiple bonds.", "method": {"program": "The DFT code, in Gaussian basis sets, with all electrons and scalar relativity (X2C), but for the values that are marked as in plane waves.", "search": "The learned potential OrbMol-v2 searched each species' shapes, conformers and spins. It also ranked the breaking of every bond outside a ring, and the usual eliminations, in which an atom or group moves through a ring of up to six to another that then leaves. It sought the saddles of up to six with low products. DFT followed the loss of each ligand from a metal, and what the potential found likeliest of the rest. Retro-ene steps, those that break two bonds of a ring, and most within one alkyl group weren't searched.", "structures": "The lowest few forms of each low spin, and the saddles, were relaxed in PBE0-D3(BJ), which also gave the harmonic vibrations. That used x2c-TZVPPall on C and H, and the energies' basis on other atoms.", "energies": "Single points on those structures, each with a search for lower electronic states, in x2c-TZVPPall (quadruple zeta from K on) with added diffuse functions, and with no counterpoise correction. Open shells are unrestricted, and so is a singlet where that lowers it. Each species has the spin that is lowest in ωB97M-V, which is the main method, and a saddle has the molecule's. ωB97M(2) is a double hybrid, which can fail badly for a partly filled d shell.", "CCSD(T)": "On restricted Hartree–Fock orbitals, in x2c-TZVPPall, plus MP2's change on going to x2c-QZVPPall with added diffuse functions. Hf to Hg instead have cc-pwCVTZ-PP and cc-pwCVQZ-PP, with core potentials. The valence is correlated, with any shells just under it. It isn't extrapolated to a complete basis.", "plane_waves": "Four functionals that are used on metals' surfaces are shown for comparison, and enter no rate. They are PAW single points on the same structures and spins, with 10 Å or more between periodic images, and cutoffs centred on 510 or 570 eV. RPBE has no dispersion, and optB88-vdW is close kin to rev-vdW-DF2, so their agreement shows little.", "thermal_terms": "An ideal gas of rigid rotors with unscaled harmonic vibrations, in one conformer. The entropy of modes under about 100 cm⁻¹ is damped by Grimme's formula. All the methods share these terms, and the spin–orbit shift.", "charges_and_bond_orders": "Intrinsic charges come from the DFT code's own form of intrinsic atomic orbitals, and bond orders are Wiberg–Mayer indices in similar orbitals.", "rates": "A channel with a saddle has transition-state theory's rate, with no tunnelling. One without is a rough ceiling, as no path was calculated: the equilibrium constant, times the rate at which its products would rejoin at every collision of hard spheres 5 Å across. That ceiling and kT/h cap every channel. A barrier to rejoining, a change of spin or the need to line up can make the real rate lower by powers of ten. Each is then slowed to 100 Pa of N2 by Lindemann and Hinshelwood's formula, with strong collisions and harmonic states. They're forward rates alone, and an error of 10 kJ/mol changes one 8-fold at 300 °C. The shared entropies' error can be tenfold too, and isn't in the spread."}, "check_against_measurements": "On 36 measured main-group bond enthalpies (nearly all to H, halogens or alkyls, and none of them to Ga or In), ωB97M-V is off by a mean of 10 kJ/mol (3.1%), and passes the marks that were set beforehand. Those had too few cases like this molecule's fastest channel to check it. Against 5 measured rates of silanes' and aluminium alkyls' eliminations at high pressure, the rates were off by a mean factor of 18.1 in ωB97M-V, 19.8 in PBE0-D3(BJ) and 86.0 in r²SCAN-D4. As free-energy barriers, in ωB97M-V, 8 differences between them of over 0.2 eV (0.68 on average) were 29% off, and 100% had the right sign. So ωB97M-V missed our pass mark (tenfold, with differences under 50% off and 85% right in sign). No transition metal's rate was checked, nor the slowing at low pressure.", "searched": {"starts_of_the_molecule": 28, "channels_ranked_by_the_learned_potential": 7, "saddles_sought": 0, "saddles_that_it_found": 0}, "channels": [{"reaction": "AlCpCl2 → AlCl2 + Cp", "how": "a ligand leaves the metal", "products_less_the_molecule": {"enthalpy_at_298_K_kJ_per_mol": {"ωB97M-V": 347.5, "PBE0-D3(BJ)": 331.5, "r²SCAN-D4": 319.6, "ωB97M(2)": 342.3, "CCSD(T)": 334.7}, "agreement": "They agree on its sign, and span 28 kJ/mol, or 8% of ωB97M-V's.", "the_same_in_plane_waves": {"rev-vdW-DF2": 306.7, "r²SCAN+rVV10": 321.9, "optB88-vdW": 300.4, "RPBE": 269.2}, "PBE0-D3(BJ)_entropy_at_298_K_and_1_bar_J_per_mol_K": 182}, "ceiling_on_the_forward_rate_at_300_°C": {"log10_per_s_in_100_Pa_of_N2": {"ωB97M-V": -12.4, "PBE0-D3(BJ)": -10.9, "r²SCAN-D4": -9.9, "ωB97M(2)": -11.9, "CCSD(T)": -11.2}, "in_ωB97M-V": {"at_high_pressure": {"log10_per_s": -12.4, "Arrhenius_energy_kJ_per_mol": 345, "log10_of_the_prefactor_per_s": 19.0}, "log10_of_the_share_of_10_Pa_of_this_reactant_that_this_step_alone_would_split_at_equilibrium": -9.1}}}, {"reaction": "AlCpCl2 → AlCpCl + Cl", "how": "a ligand leaves the metal", "products_less_the_molecule": {"enthalpy_at_298_K_kJ_per_mol": {"ωB97M-V": 480.6, "PBE0-D3(BJ)": 461.9, "r²SCAN-D4": 463.8, "ωB97M(2)": 471.5, "CCSD(T)": 468.3}, "agreement": "They agree on its sign, and span 19 kJ/mol, or 4% of ωB97M-V's.", "the_same_in_plane_waves": {"rev-vdW-DF2": 450.9, "r²SCAN+rVV10": 464.6, "optB88-vdW": 448.9, "RPBE": 423.3}, "spin–orbit_shift_within_those_kJ_per_mol (only degenerate radicals' and atoms' first-order lowering)": -3.7, "PBE0-D3(BJ)_entropy_at_298_K_and_1_bar_J_per_mol_K": 130}, "ceiling_on_the_forward_rate_at_300_°C": {"log10_per_s_in_100_Pa_of_N2": {"ωB97M-V": -27.2, "PBE0-D3(BJ)": -25.5, "r²SCAN-D4": -25.6, "ωB97M(2)": -26.3, "CCSD(T)": -26.0}, "in_ωB97M-V": {"at_high_pressure": {"log10_per_s": -27.2, "Arrhenius_energy_kJ_per_mol": 479, "log10_of_the_prefactor_per_s": 16.5}, "log10_of_the_share_of_10_Pa_of_this_reactant_that_this_step_alone_would_split_at_equilibrium": -16.5}}}], "these_channels_together": {"conditions": "10 Pa of the vapour in 100 Pa of N2. In ωB97M-V at 300 °C the fastest is AlCpCl2 → AlCl2 + Cp, which has only a ceiling. It's for single molecules, with no oligomer counted.", "fastest_of_them_at_300_°C": "the same in every method", "log10_of_the_ceiling_on_the_forward_rate_per_s": {"100 °C": {"ωB97M-V": -29.3, "PBE0-D3(BJ)": -27.0, "r²SCAN-D4": -25.4, "ωB97M(2)": -28.5, "CCSD(T)": -27.5}, "200 °C": {"ωB97M-V": -19.0, "PBE0-D3(BJ)": -17.3, "r²SCAN-D4": -16.0, "ωB97M(2)": -18.5, "CCSD(T)": -17.6}, "300 °C": {"ωB97M-V": -12.4, "PBE0-D3(BJ)": -10.9, "r²SCAN-D4": -9.9, "ωB97M(2)": -11.9, "CCSD(T)": -11.2}, "400 °C": {"ωB97M-V": -7.7, "PBE0-D3(BJ)": -6.5, "r²SCAN-D4": -5.6, "ωB97M(2)": -7.3, "CCSD(T)": -6.7}}, "spread_across_methods_in_powers_of_ten": {"100 °C": 3.9, "200 °C": 3.1, "300 °C": 2.5, "400 °C": 2.2}, "°C_at_which_the_ceiling_on_the_forward_rate_reaches_0.01_per_s": {"ωB97M-V": 585, "PBE0-D3(BJ)": 545, "r²SCAN-D4": 515, "ωB97M(2)": 575, "CCSD(T)": 555}, "°C_at_which_AlCpCl2 → AlCl2 + Cp_alone_would_split_1%_of_10_Pa_of_its_reactant_at_equilibrium": {"ωB97M-V": 770, "PBE0-D3(BJ)": 720, "r²SCAN-D4": 685, "ωB97M(2)": 750, "CCSD(T)": 730}}, "species": [{"species": "AlCpCl2", "spin_in_ωB97M-V": "singlet", "in_PBE0-D3(BJ)": {"ligands": [{"ligand": "Cp", "count": 1, "distances_Å": {"Al–C": [2.203, 2.211, 2.214, 2.224, 2.225]}, "summed_bond_order": 1.07, "intrinsic_charge_e": -0.31}, {"ligand": "Cl", "count": 2, "distances_Å": {"Al–Cl": [2.119]}, "summed_bond_order": 0.88, "intrinsic_charge_e": -0.4}], "centre's_charge_e": {"intrinsic": 1.11, "Bader": 2.42}, "dipole_moment_D": 4.01, "highest_filled_level_eV": -7.51, "orbital_gap_eV": 6.57, "zero_point_energy_kJ_per_mol": 230.6, "entropy_at_298_K_J_per_mol_K": 393, "atoms_Å": "Al 0.000 0.000 0.000; C 1.449 1.618 -0.411; H 1.468 2.518 0.185; C 0.665 1.402 -1.578; H -0.021 2.107 -2.022; C 0.907 0.089 -2.029; H 0.416 -0.395 -2.857; C 1.818 -0.523 -1.129; H 2.186 -1.535 -1.189; C 2.176 0.438 -0.150; H 2.815 0.266 0.701; Cl -0.006 -0.228 2.107; Cl -1.926 -0.598 -0.652"}}, {"species": "AlCl2", "spin_in_ωB97M-V": "doublet", "in_PBE0-D3(BJ)": {"ligands": [{"ligand": "Cl", "count": 2, "distances_Å": {"Al–Cl": [2.101]}, "summed_bond_order": 1.0, "intrinsic_charge_e": -0.36}], "centre's_charge_e": {"intrinsic": 0.72, "Bader": 1.63}, "atoms_Å": "Al 0.000 0.000 0.000; Cl 0.982 0.994 1.569; Cl 0.280 -2.070 -0.223"}}, {"species": "Cp", "spin_in_ωB97M-V": "doublet", "in_PBE0-D3(BJ)": {"bond_lengths_Å": {"C–H": [1.08], "C–C": [1.36, 1.37, 1.42, 1.44, 1.47]}, "atoms_Å": "C 0.000 0.000 0.000; H 0.212 0.166 -1.048; C 0.111 0.969 1.029; H 0.420 1.994 0.902; C -0.247 0.355 2.200; H -0.275 0.806 3.182; C -0.596 -1.044 1.906; H -0.916 -1.769 2.640; C -0.442 -1.245 0.572; H -0.614 -2.160 0.027"}}, {"species": "AlCpCl", "spin_in_ωB97M-V": "doublet", "in_PBE0-D3(BJ)": {"ligands": [{"ligand": "Cp", "count": 1, "distances_Å": {"Al–C": [2.195, 2.234, 2.24, 2.358, 2.363]}, "summed_bond_order": 1.14, "intrinsic_charge_e": -0.3}, {"ligand": "Cl", "count": 1, "distances_Å": {"Al–Cl": [2.162]}, "summed_bond_order": 0.9, "intrinsic_charge_e": -0.41}], "centre's_charge_e": {"intrinsic": 0.71, "Bader": 1.65}, "atoms_Å": "Al 0.000 0.000 0.000; C -0.679 1.743 1.150; H -0.532 1.702 2.217; C -1.801 1.247 0.443; H -2.679 0.803 0.885; C -1.581 1.475 -0.941; H -2.243 1.180 -1.740; C -0.321 2.072 -1.091; H 0.160 2.313 -2.026; C 0.256 2.217 0.198; H 1.222 2.644 0.420; Cl 0.715 -1.254 1.609"}}, {"species": "Cl", "spin_in_ωB97M-V": "doublet"}], "relaxed_again_in_plane_waves": {"method": "From the same search, relaxed in rev-vdW-DF2 with the spin held, and with vibrations by finite differences. Its entropy is harmonic, at 1 bar, with softer modes raised to 50 cm⁻¹.", "species": [{"species": "AlCpCl2", "in_rev-vdW-DF2": {"spin": "singlet", "entropy_at_298_K_J_per_mol_K": 389, "wavenumbers_cm⁻¹_(imaginary_as_negative)": "-13 118 161 170 199 250 311 513 520 606 608 784 796 815 844 845 885 887 1002 1006 1055 1055 1116 1247 1343 1345 1416 1421 3141 3142 3152 3161 3167"}}]}, "run_times": ["search over shapes, conformers and spins, with the learned potential OrbMol-v2, 4 runs (3 to 13 atoms): 11 to 40 s each on 4 vCPUs (AMD EPYC, Intel Xeon).", "rev-vdW-DF2 relaxations and vibrations in plane waves, in the DFT code (13 atoms): 885 s on 8 vCPUs (AMD EPYC).", "single points in four functionals in plane waves, in the DFT code, 6 runs (1 to 13 atoms): 64 to 276 s each on 8 vCPUs (AMD EPYC).", "PBE0-D3(BJ) relaxations and vibrations, in the DFT code (13 atoms): 76 s on 8 vCPUs (AMD EPYC).", "single points in four functionals, with PBE0's charges and bond orders, in the DFT code (13 atoms): 79 s on 8 vCPUs (AMD EPYC).", "survey of the ways to fall apart, with the learned potential OrbMol-v2 (13 atoms): 37 s on 4 vCPUs (Intel Xeon).", "CCSD(T) in a triple-zeta basis, and MP2 in a quadruple-zeta one, in the DFT code, 2 runs (12 to 13 atoms): 68 to 249 s each on 16 vCPUs (AMD EPYC).", "PBE0-D3(BJ) relaxations and vibrations, in the DFT code, 4 runs (1 to 12 atoms): 5 to 164 s each on 4 vCPUs (AMD EPYC).", "single points in four functionals, with PBE0's charges and bond orders, in the DFT code, 4 runs (1 to 12 atoms): 4 to 82 s each on 4 vCPUs (AMD EPYC).", "CCSD(T) in a triple-zeta basis, and MP2 in a quadruple-zeta one, in the DFT code, 2 runs (1 to 3 atoms): 3 to 10 s each on 4 vCPUs (AMD EPYC).", "CCSD(T) in a triple-zeta basis, and MP2 in a quadruple-zeta one, in the DFT code (10 atoms): 84 s on 8 vCPUs (AMD EPYC)."]}